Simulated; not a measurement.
{"formula": "SrCaInN", "space_group": "Cmcm", "property": "Bader charges", "method": {"name": "r²SCAN, with Bader's analysis of the density", "program": "our DFT code", "known_error": "In our tests on over 100 crystals, our DFT code's and VASP's mean charges of an element differed by 0.01 e in the median, and by about 0.3 e at most, in perchlorates, where our DFT code's match a calculation with all the electrons."}, "notes": ["A Bader charge is not an oxidation state: in a salt it's usually smaller, and in an alloy it also counts how the atoms share the space.", "Our own script averages the atoms' charges, and gives any maximum of the density on a bond between two like atoms of a non-metal or metalloid to those atoms.", "Electrons between the atoms, as in an electride, count as an atom's unless the density has a maximum there."], "values": {"mean_charges_e": {"Sr": 1.35, "Ca": 1.38, "In": -0.72, "N": -2.01}, "mean_basin_volumes_Å3": {"Sr": 21.0, "Ca": 14.7, "In": 40.0, "N": 21.9}}, "structure": {"cell": {"a": 3.649, "b": 21.541, "c": 4.966}, "sites": [["Sr", "4c", 0, 0.1215, 0.25], ["Ca", "4c", 0, 0.2766, 0.25], ["In", "4c", 0, 0.4651, 0.25], ["N", "4c", 0, 0.7032, 0.25]], "relaxed_in": "r²SCAN", "starting_structure": "a calculated one, made by putting other elements into a structure from the Materials Project or the Crystallography Open Database and relaxing it with the learned potential PET-OMat"}, "ground_state": {"method": "r²SCAN", "program": "our DFT code", "energy_above_hull_meV_per_atom": 7, "magnetic_order": "none"}, "run_times": {"this_property": ["Our DFT code, r²SCAN single point with Bader charges (8 atoms, 450 k-points): 23 s on 4 vCPUs (AMD EPYC)."]}}